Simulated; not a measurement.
{"formula": "SrGaAlTe4", "space_group": "P4/nbm", "property": "large polarons", "method": {"name": "r²SCAN+rVV10, by Fröhlich's model and Feynman's solution of it, from the band masses, the Born charges and the vibrations at Γ, with the response to a field in r²SCAN", "program": "dft", "known_error": "In our tests on six simple semiconductors and halides, the electrons' coupling lay within 20% of the value that follows from measurements in five (listed by Devreese, arXiv:cond-mat/0004497) and was half of it in CuCl (whose measured phonon we took from memory), and holes, edges of d or f bands and compounds of Pb, Bi or Po weren't tested."}, "notes": ["Spin–orbit coupling is left out. Where an edge is made of the levels of Te, other than s levels, it can change that carrier's mass severalfold, and the other values change with the mass.", "Masses are in electron masses, at the polar phonons' energy from each band edge, and α is the Fröhlich coupling. The model leaves out short-range forces, which can trap a carrier whatever its α.", "Here k is in the reciprocal vectors of the cell that is given.", "The remaining notes are on the crystal's structure and ground state.", "Without spin–orbit coupling, a narrow gap in r²SCAN+rVV10 of a compound of Sb, Te, Hg or Tl can be too wide as well as too narrow.", "With spin–orbit coupling a gap in r²SCAN+rVV10 is usually too narrow, so it needn't be nearer the real one than the gap without."], "caution": "Some of these results are doubtful; see the notes after them.", "values": {"electron_frohlich_coupling": 0.619, "electron_polaron_binding_meV": 14, "electron_polaron_mass_m_e": 0.29, "hole_frohlich_coupling": null, "hole_polaron_binding_meV": null, "hole_polaron_mass_m_e": null, "mean_longitudinal_polar_phonon_meV": 22}, "structure": {"origin_choice": 2, "cell": {"a": 8.263, "c": 6.711}, "sites": [["Sr", "2a", 0.25, 0.25, 0], ["Ga", "2c", 0.75, 0.25, 0], ["Al", "2d", 0.75, 0.25, 0.5], ["Te", "8m", 0.076, 0.924, 0.2503]], "relaxed_in": "r²SCAN+rVV10", "starting_structure": "a calculated one, made by putting other elements into a structure from the Materials Project or the Crystallography Open Database and relaxing it with the learned potential PET-OMat"}, "ground_state": {"method": "r²SCAN+rVV10", "program": "dft", "energy_above_hull_meV_per_atom": 1, "magnetic_order": "none"}, "notes_on_the_results": {"notes": ["ε∞ is 7.27 and ε₀ is 11.1, and 1/ε∞ − 1/ε₀, as a mean over directions, is 0.0479. The longitudinal polar modes that screen most lie between 14 and 42 meV.", "Electrons, at Γ: the conductivity mass is 0.26, and α uses ⟨√m⟩² = 0.26. Summed over the polar modes, α is 0.62, and with a mean phonon of 22 meV the length √(ħ/2mω) is 25.6 Å. The polaron is bound by 14.0 meV, and its mass is 0.29.", "Holes, at a point near k = (0.25, 0.25, 0): the conductivity mass is 0.55, and α uses ⟨√m⟩² = 0.61. Summed over the polar modes, α is 0.94, and with a mean phonon of 23 meV the length √(ħ/2mω) is 16.6 Å. The polaron is bound by 21.5 meV, and its mass is 0.67. With the band's anisotropy, the coupling is taken to add to the polaron's mass as α = 1.10 would in a round band. By direction and band, the masses run from about 0.29 to 0.99 or more, so one mass stands for them only roughly. None of these numbers for the holes counts as a value, since in r²SCAN+rVV10 another valley at Γ, or a flat stretch of the band, lies within 0.05 eV of their edge, and the model leaves that out.", "With so narrow a calculated gap, ε∞ and a light band's mass can be far off, and the polarons' values with them."]}, "run_times": {"this_property": ["r²SCAN+rVV10 finite-difference Γ-point phonons with their ground state (14 atoms, 54 k-points): 92 s on 16 vCPUs (AMD EPYC).", "r²SCAN DFPT permittivity and Born charges with their ground state (14 atoms, 54 k-points, 250-point k-mesh for the density and further k-points of its own for the field's response): 87 s on 16 vCPUs (AMD EPYC).", "r²SCAN+rVV10 single point with band energies, 2 runs (14 atoms, 24 k-points): 19 s (bands at 92 k-points) and 21 s (bands at 49 k-points) on 16 vCPUs (Intel Xeon).", "r²SCAN+rVV10 single point with band energies, 3 runs (14 atoms, 24 k-points): from 10 s (bands at 1 k-point) to 20 s (bands at 3 k-points) on 4 vCPUs (Intel Xeon), summing to 48 s.", "Together these used 62 vCPU-minutes."]}}